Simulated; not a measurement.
{"formula": "Nd3Fe5O12", "space_group": "Ia-3d", "property": "magnetic ordering temperature, exchange couplings and magnons", "method": {"name": "r²SCAN linear response, with a classical Monte Carlo", "program": "Our DFT code and UppASD 6.0.2", "known_error": "On insulators it came within a fifth of the measured ordering temperature for 10 of 16 in our first test, but within a quarter for only 3 of 11 in a second, where it gave 0.5 to 5 times the measured one."}, "notes": ["The spins are turned slightly, with all the electrons free to relax, and the energy is mapped on E = −Σ J e·e over pairs of unit vectors, so a positive J favours parallel spins.", "In a ferrimagnet the Curie–Weiss temperature describes only the susceptibility far above the transition, and says little about the transition itself.", "The magnons are from linear spin-wave theory without anisotropy.", "In our runs on cells with fewer spins, where it is known, the moment that turns with each is usually 4 to 30% larger than a spin's size as it's given here, and more for the heavier d metals. So the magnons' bandwidth, and any speed, are probably too high by as much.", "The response is on a k-mesh of 27 points, with 812 empty bands and a smearing of 0.05 eV.", "The response leaves out the U with which the crystal was relaxed.", "The Curie–Weiss temperature is much rougher than an ordering temperature, and can have the wrong sign where couplings compete.", "The spins' sizes are as our DFT code shares out the whole cell's spin among its atoms, which gives them much of what they induce around them.", "A coupling's neighbours are the number of such pairs that an atom of its first site has, on average.", "With the same couplings, quantum spins S would have mean-field and Curie–Weiss temperatures (S + 1)/S times as large as these classical ones.", "For Cr, Mn, Fe and Ni, r²SCAN's couplings are about 1.1 to 1.7 times too strong (judging by Alaei et al., arXiv:2504.15764). Classical spins order too low, which partly hides that in the temperature.", "An element's sites are numbered as they come in the structure.", "The remaining notes are on the crystal's structure and ground state.", "Nd is calculated as trivalent, with its 4f electrons held in the core, so their moment and levels are left out. Its PAW file is pslibrary's, regenerated with an added f projector that was set by agreement with VASP.", "In our tests on oxides, the gap in r²SCAN with a U missed measured ones by 0.5 eV on average, and was about as often too wide as too narrow.", "r²SCAN+U can choose the wrong magnetic order, or give one to a crystal that really has none."], "structure": {"cell": {"a": 12.641}, "sites": [["Nd", "24c", 0.125, 0, 0.25], ["Fe", "16a", 0, 0, 0], ["Fe", "24d", 0.375, 0, 0.25], ["O", "96h", 0.0295, 0.0532, 0.6491]], "relaxed_in": "r²SCAN+U (U = 2.5 eV on Fe)", "starting_structure": "a measured one from the Crystallography Open Database"}, "values": {"curie_temperature_without_4f_moments_K": 592, "mean_field_temperature_without_4f_moments_K": 935, "curie_weiss_temperature_without_4f_moments_K": -1030, "model_keeps_the_order": true, "magnon_bandwidth_meV": 145, "spin_wave_stiffness_meV_Å2": 887, "exchange_stiffness_pJ_per_m": 7.0, "mean_spins_as_shares_of_the_whole_spin_μB": {"Fe1": 4.3, "Fe2": 4.42}, "chief_couplings": [{"pair": "Fe1–Fe2", "distance_Å": 3.53, "neighbours": 6, "spins": "opposed", "J_meV": -52.3}, {"pair": "Fe2–Fe2", "distance_Å": 3.87, "neighbours": 4, "spins": "parallel", "J_meV": -1.6}, {"pair": "Fe2–Fe2", "distance_Å": 5.91, "neighbours": 8, "spins": "parallel", "J_meV": -2.8}]}, "ground_state": {"method": "r²SCAN+U", "program": "our DFT code", "energy_above_hull_meV_per_atom": 3, "magnetic_order_without_4f_moments": "ferrimagnetic"}, "notes_on_the_results": {"notes": ["In this calculation it is an insulator. The 4f spins of Nd are left out, since those electrons are held in the core. So these results are for the other spins alone. In the real crystal the 4f spins couple to those, which can change the order, its temperature and its magnons, most where the other spins' own couplings are weak.", "All of one atom's couplings add up to: Fe1 +309, Fe2 +185 meV. In such a sum each counts as positive where it favours this order. The model fades them out between 7 and 14 Å, and each sum is of the faded ones, though the chief couplings are given whole. In the model, parallel spins lie 252 meV per spin above this order, with the structure held.", "In the model this order is stable against every small turn, so no spiral, canting or other order lies lower."]}, "run_times": {"this_property": ["Our DFT code, r²SCAN single point (80 atoms, 3×3×3 k-mesh, spin-polarised, light settings): 17 s on 16 vCPUs (Intel Xeon).", "Our DFT code, r²SCAN single point with exchange couplings (80 atoms, 3×3×3 k-mesh, spin-polarised): 50 min on 32 vCPUs (Intel Xeon).", "UppASD, classical Heisenberg Monte Carlo temperature scan with the model's ground state and spin waves (20 spins and 2,320 couplings per cell, supercells of some thousands of spins): 20 s on 16 vCPUs (AMD EPYC).", "Together these used 27 vCPU-hours."]}}